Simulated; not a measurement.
{"formula": "AuP", "space_group": "Imma", "property": "band gap's change with temperature", "method": {"name": "the non-adiabatic theory of Allen, Heine and Cardona, with r²SCAN's electrons and harmonic phonons from displaced atoms in a supercell", "program": "VASP 6.6.1, with our DFT code for the Born charges and the electronic permittivity; UPET 0.3.1 for the learned potentials; phonopy 4.13.0 to test the phonons; and our own scripts for the force constants, the longest polar waves and Fröhlich's estimate", "known_error": "In our tests on tetrahedral group IV, III–V and II–VI semiconductors, 12 slopes near 300 K were typically 12% off measurement, mostly too gentle, and 15 zero-point shifts 40% off (most against the values in Miglio et al., arXiv:2011.12765), mostly too large in size, but other crystals may err far more: in LiH the method missed nearly all of the gap's measured fall from 0 to 300 K."}, "notes": ["Each shift, and each change of the cell, is from the static crystal, whose atoms are at rest. A band edge's shift is positive upward in energy. The edges' wave vectors are the ground state's, and a real or warm crystal may order its valleys otherwise. Excitons, spin–orbit coupling and the phonons' anharmonicity are left out.", "The phonons were calculated in one supercell, of 192 atoms and with one wave vector for its electrons, and interpolated to a mesh of 28×28×28, with a correction for longer polar waves.", "With Au, spin–orbit coupling can change an edge and its shift.", "Fröhlich's binding, αħω, is what the field of the polar phonons alone would give a carrier at its band edge, and is only for comparison. Its mass is the square of the mean of √m over directions and over the edge's bands, a polar phonon's energy from the edge.", "A band edge's k is in the reciprocal vectors of the cell that is given."], "caution": "Some of these results are doubtful; see the notes after them.", "values": {"slope_at_300_K_meV_per_K": null, "zero_point_shift_meV": null, "shift_at_300_K_meV": null, "change_from_0_to_300_K_meV": null, "band_gap_at_300_K_in_r²SCAN_eV": null, "by_vibrations_at_a_fixed_lattice": {"slope_at_300_K_meV_per_K": -0.53, "zero_point_shift_meV": -55, "shift_at_300_K_meV": -180}, "valence_edge_at_a_fixed_lattice": {"at": "the zone-boundary point k = (0, 1, 0)", "slope_at_300_K_meV_per_K": 0.38, "zero_point_shift_meV": 40, "shift_at_300_K_meV": 130}, "conduction_edge_at_a_fixed_lattice": {"at": "a point near k = (0.42, 0, 0)", "slope_at_300_K_meV_per_K": -0.15, "zero_point_shift_meV": -15, "shift_at_300_K_meV": -50}, "frohlich_coupling": {"hole": 0.037, "electron": 0.032}, "frohlich_binding_meV": {"hole": 0.3, "electron": 0.3}, "frohlich_mass_m_e": {"hole": 0.52, "electron": 0.23}, "mean_electronic_permittivity": 10.6, "mean_static_permittivity": 10.8, "mean_polar_phonon_meV": 8, "mean_phonon_meV": 27, "rms_displacement_along_one_axis_pm": {"P": {"0 K": 4.5, "300 K": 9.8}, "Au": {"0 K": 3.9, "300 K": 12.4}}}, "structure": {"cell": {"a": 3.28, "b": 8.631, "c": 6.446}, "sites": [["Au", "4a", 0, 0, 0], ["P", "4e", 0, 0.25, 0.136]], "relaxed_in": "r²SCAN", "starting_structure": "a calculated one from the Alexandria database"}, "ground_state": {"method": "r²SCAN", "program": "our DFT code", "energy_above_hull_meV_per_atom": 0, "band_gap_eV": 0.75, "band_gap_with_spin_orbit_eV": 0.79, "magnetic_order": "none"}, "notes_on_the_results": {"notes": ["The thermal expansion is left out, since in the learned potential PET-OMAD, which relaxes the structure in place of DFT, some modes change so steeply with strain that the approximation fails by 300 K, as it does near a soft mode or in a very anharmonic crystal.", "Taken at face value it gives a mean linear coefficient of −67.1 × 10⁻⁶/K.", "Without the expansion there are no totals, and the values at a fixed lattice aren't those of a real crystal.", "Halving that mesh moves the shifts at 0 and 300 K by 0 and 1 meV, and the slope by 0.00 meV/K.", "The conduction edge's shift was taken 0.02 Å⁻¹ from it, at the nearest point that the sums' meshes hold, which makes it less sure.", "A few long sound waves come out imaginary or next to zero from the interpolation, and the imaginary ones are left out.", "In a first supercell, of 96 atoms, a phonon branch came out imaginary or nearly so between the calculated wave vectors, so the run was repeated in one of 192 atoms, whose result this is.", "In the first supercell the gap's shifts at a fixed lattice, at 0 and 300 K, were −55 and −172 meV, with a slope of −0.498 meV/K, and may be far off.", "In VASP's runs for the vibrations, the gap between the wave vectors of the ground state's edges is 0.78 eV before any shift.", "The remaining notes are on the crystal's structure and ground state.", "At its size, the gap in r²SCAN is typically 20 to 40% too narrow, by our tests, and can be under half the real one."]}, "run_times": {"this_property": ["Our DFT code, r²SCAN single point (4 atoms, 288 k-points): 6 s on 4 vCPUs (AMD EPYC).", "Our DFT code, r²SCAN DFPT permittivity and Born charges with their ground state (4 atoms, 288 k-points, further k-points of its own for the field's response): 29 s on 16 vCPUs (AMD EPYC).", "The learned potential PET-OMAD, relaxation, and quasi-harmonic phonons in supercells (4-atom unit cell): 40 s on 4 vCPUs (AMD EPYC).", "Our DFT code, r²SCAN single point with band energies, 4 runs (4 atoms, 288 k-points): from 5 s (bands at 1 k-point) to 6 s (bands at 26 k-points) on 4 vCPUs, summing to 23 s."]}}